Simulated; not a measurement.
{"material": "amorphous Zr₆₆.₇Co₃₃.₃", "nominal_atomic_percent": {"Co": 33.3, "Zr": 66.7}, "how_its_cells_were_made": "The learned potential PET-OMat-S 1.0 cooled 6 melts of about 102 atoms (starting temperature 1800 to 1900 K) at 14 to 15 K/ps, with its pressure corrected to DFT's, to 45% of their starting temperature, and then to 300 K in a few ps. VASP, in r²SCAN at one k-point, with collinear spin from a ferromagnetic start, then relaxed each glass's atoms and volume at 0 K. So fast a quench leaves more disorder than a real glass has, and the composition may really crystallise or unmix.", "cell": "Number 3 of 6. One cell's values scatter about the glass's.", "atoms_in_the_cell": {"Co": 34, "Zr": 68}, "structure": {"method": "A learned potential's quench, relaxed in r²SCAN by VASP.", "cubic_cell_side_angstrom": 12.403, "positions_angstrom": {"Co": [[10.56, 3.04, 6.64], [5.85, 11.49, 11.11], [3.99, 11.98, 9.29], [3.84, 4.48, 12.15], [6.02, 0.7, 9.11], [8.08, 5.81, 4.09], [1.97, 4.06, 1.7], [6.58, 1.11, 6.1], [5.1, 4.43, 7.84], [4.61, 5.97, 5.83], [2.39, 0.44, 6.94], [12.18, 12.29, 8.41], [10.67, 8.64, 2.1], [7.09, 2.59, 0.6], [3.37, 0.76, 1.38], [0.38, 6.26, 5.28], [1.55, 6.08, 9.3], [12.11, 11.85, 4.24], [1.47, 2.68, 7.9], [9.23, 1.34, 1.03], [6.48, 7.08, 9.08], [6.46, 4.14, 3.06], [1.01, 0.21, 0.37], [11.04, 4.67, 10.66], [3.25, 9.04, 6.81], [12.08, 9.45, 8.94], [8.93, 10.34, 6.39], [10.83, 8.31, 5.97], [9.82, 11.62, 11.83], [2.47, 8.7, 2.64], [3.03, 8.77, 12.39], [2.54, 2.28, 5.41], [0.46, 3.24, 10.38], [6.84, 9.47, 3.0]], "Zr": [[0.74, 6.07, 2.57], [7.32, 11.31, 8.05], [1.15, 5.52, 11.84], [7.04, 11.39, 4.74], [10.57, 6.18, 0.37], [8.28, 11.07, 1.36], [11.79, 3.5, 1.25], [4.52, 9.93, 3.75], [11.4, 1.25, 11.59], [8.71, 3.58, 5.25], [8.1, 6.78, 10.98], [10.09, 11.19, 9.32], [11.5, 11.48, 1.49], [9.42, 0.54, 6.23], [5.62, 12.25, 1.28], [11.52, 10.58, 6.62], [7.96, 0.73, 10.97], [11.3, 7.14, 9.78], [5.72, 6.77, 3.71], [4.28, 2.07, 7.75], [4.57, 6.81, 11.11], [12.28, 4.58, 8.18], [1.96, 8.25, 10.16], [8.37, 8.31, 4.86], [7.56, 9.82, 10.91], [10.29, 9.19, 11.9], [3.97, 6.82, 8.11], [3.12, 4.35, 3.79], [7.47, 2.44, 7.95], [0.34, 10.83, 11.02], [10.44, 6.53, 3.53], [4.65, 2.86, 1.66], [1.7, 0.98, 9.64], [5.0, 1.72, 11.14], [1.98, 11.02, 5.13], [8.8, 8.41, 8.17], [2.25, 11.04, 2.0], [4.62, 11.55, 6.77], [9.13, 4.99, 8.79], [0.77, 7.75, 7.22], [10.32, 6.03, 6.4], [5.37, 9.11, 0.76], [7.01, 5.98, 6.79], [8.18, 7.78, 1.67], [3.43, 6.58, 1.5], [8.97, 4.14, 2.2], [6.37, 5.16, 0.69], [2.09, 2.38, 12.25], [4.99, 9.44, 9.35], [0.14, 8.92, 3.92], [4.2, 0.81, 4.14], [1.99, 10.61, 8.26], [9.96, 10.65, 3.88], [12.2, 3.91, 4.64], [10.69, 1.98, 8.84], [6.25, 4.41, 10.07], [1.32, 1.56, 2.97], [9.03, 3.59, 11.57], [7.38, 1.64, 3.17], [10.5, 1.44, 3.36], [5.55, 3.49, 5.37], [0.1, 1.23, 6.13], [2.48, 4.61, 6.61], [0.6, 8.48, 0.78], [5.83, 8.8, 6.34], [3.34, 11.27, 11.58], [2.98, 4.05, 9.72], [2.8, 7.42, 4.81]]}}, "density": {"method": "The volume that VASP's r²SCAN gave after the learned potential's quench.", "known_error": "Against 31 measured amorphous metals it was 3% high on average, and its root-mean-square error in a change was 9%.", "g_per_cm3": 7.14}}